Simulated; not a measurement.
{"formula": "Sc4In2O9", "space_group": "P-3c1", "property": "point defect", "of": {"defect": "interstitial In"}, "method": {"name": "r²SCAN supercell at one k-point, searched from several starting structures in PBEsol, corrected for its size, and set against HSE06's band edges", "program": "VASP 6.6.1, with our DFT code for the band edges and the permittivity, and pydefect 0.10.1 for the correction"}, "notes": ["Charges from +3 to +1 were calculated, in a supercell of 120 atoms whose images lie 10.8 Å apart. There, at one mean-value k-point, away from Γ, VASP relaxed eight defect structures with PBEsol, and then, with r²SCAN, the best at each charge that the defect held. A relaxation stops, often at its first step in the second functional, once it is predicted to gain under 4 meV more in the first or 8 meV in the second, and that gain is counted. One that runs out of steps may have up to 50 meV left. The size correction (after Kumagai and Oba) uses a static permittivity of 15.8 to 17.3 by axis.", "Only its likeliest places were calculated, so a lower one may have been missed. Only the nearest neighbours are listed, so longer bonds may be left out. HSE06 often makes so wide a gap too narrow, by a few tenths of an eV or, in the widest, by over 2 eV, so levels may lie further from one edge or both than is given, and one just inside the true gap may be missed. The edges' error also passes into the formation energies of charged states, and of those with a shallow or localised carrier.", "The remaining notes are on the crystal's structure and ground state.", "The gap in r²SCAN is typically 20 to 30% too narrow, by our tests."], "caution": "Some of these results are doubtful; see the notes after them.", "structure": {"cell": {"a": 5.382, "c": 14.412}, "sites": [["Sc", "4d", "1/3", "2/3", 0.022], ["Sc", "4d", "1/3", "2/3", 0.3116], ["In", "4c", 0, 0, 0.1426], ["O", "6f", 0.3069, 0, 0.25], ["O", "12g", 0.0339, 0.3764, 0.9177]], "relaxed_in": "r²SCAN", "starting_structure": "a calculated one from the Alexandria database"}, "values": {"host_band_gap_eV": 5.43, "stable_charges": [3, 1], "further_charges_may_be_stable": true, "transition_levels": [{"charges": "+3/+1", "above_valence_band_eV": 3.89, "below_conduction_band_eV": 1.54}], "formation_energy_with_fermi_level_at_valence_band_top_eV": {"+3": -5.44, "+2": -0.95, "+1": 2.33}, "formation_energy_with_fermi_level_in_mid_gap_eV": 2.7, "growth_for_these_energies": {"favours_the_defect": "most", "chemical_potentials_from_elements_at_0_K_eV": {"In": -0.03}, "in_equilibrium_with": ["the phases into which the crystal would decompose, in its place", "solid In₂O₃ from the Materials Project", "solid InO from Alexandria"]}, "opposite_growth": {"chemical_potentials_from_elements_at_0_K_eV": {"In": -2.98}, "in_equilibrium_with": ["the phases into which the crystal would decompose, in its place", "O₂ gas at 1000 K and 1 bar", "solid In₂O₃ from the Materials Project"], "adds_to_formation_energy_eV": 2.95}}, "ground_state": {"method": "r²SCAN", "program": "our DFT code", "energy_above_hull_meV_per_atom": 45, "magnetic_order": "none"}, "notes_on_the_results": {"notes": ["Aligned by the mean electrostatic potential, HSE06's valence-band top lies 0.68 eV below r²SCAN's, and its conduction-band bottom 0.30 eV above r²SCAN's, whose gap is 4.44 eV with the supercell's settings. Unless it is said below, a deep level stays put while those edges move, so its depth changes by that edge's shift.", "The level (+3/+1) takes more than one electron at once (negative U), and there the charge +2 lies 0.61 eV higher. It isn't known whether the defect can turn negative.", "At a charge of +3, it has 6 O at 2.15 Å and 2 Sc at 2.61 Å. At a charge of +1, it has 6 O at 2.24 to 2.47 Å and 2 In at 2.41 to 2.71 Å.", "These energies put the crystal 45 meV per atom above its competing phases of other formulas, so it is taken as level with them, which narrows the chemical potentials' range or fixes them. From its element at 0 K, whatever else that would form, it costs 0.03 eV less.", "These further numbers aren't settled. With a calculated band mass of 0.51 free-electron masses, a hydrogen-like model would bind the electron at a charge of 0 by roughly 0.026 eV.", "No charge more negative than +1 was calculated. The defect may rearrange again to take more carriers, so which of those are stable isn't known.", "These numbers aren't settled, and are only for information. With the Fermi level at the valence-band top, the formation energy came out at 7.74 eV or less at a charge of 0. A bound isn't a run's energy, but that of the next charge with a weakly bound carrier added.", "O₂ is taken as no richer than at 1000 K and 1 bar, and all else is at 0 K. With the Fermi level less than 1.81 eV above the valence-band top its energy is below zero, so it would form until it had pushed the Fermi level back."], "on_the_method": {"known_error": "This sort of defect wasn't checked systematically, but donors' levels deeper than 0.1 eV were 0.4 eV from measured ones on average, and anion vacancies' 0.6 eV; formation energies were 0.5 eV off for Schottky and Frenkel pairs, nearly all in halides, and a like calculation of neutral oxygen vacancies was 0.8 eV off."}}, "run_times": {"this_property": ["Our DFT code, r²SCAN single point (30 atoms, 36 k-points): 14 s on 4 vCPUs (Intel Xeon).", "Our DFT code, HSE06 single point (30 atoms, 36 k-points): 87 s on 16 vCPUs (AMD EPYC).", "Our DFT code, r²SCAN single point with band energies (30 atoms, 72 k-points, bands at 4 k-points): 19 s on 4 vCPUs (AMD EPYC).", "Our DFT code, r²SCAN DFPT Γ-point phonons, permittivity and Born charges with their ground state (30 atoms, 36 k-points, further k-points of its own for the field's response): 64 s on 16 vCPUs (AMD EPYC).", "pydefect, finite-size charge corrections, 11 runs: 2 to 3 s each on 4 vCPUs, summing to 26 s.", "Its runs, timed or not, include those on the perfect crystal, and any on an element, but not those behind its hull of competing phases."]}}